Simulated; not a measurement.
{"formula": "BaAuAl2", "space_group": "R3m", "property": "electric field gradients and quadrupole couplings", "method": {"name": "r²SCAN", "program": "dft", "known_error": "These runs use's own PAW data, which differ from the ground state's."}, "notes": ["The gradients are for atoms at rest. Vzz is the tensor's principal value of largest size. A coupling is the size of eQVzz/h, for the isotope's tabulated quadrupole moment Q (Stone, IAEA, INDC(NDS)-0833, 2021). A site's number counts its element's sites in the structure's order.", "Spin–orbit coupling is left out, which can move the gradients at and beside Au. In our tests it moved some heavy elements' by next to nothing, and Bi's in Bi₂Se₃ by over half."], "caution": "Some of these results are doubtful; see the notes after them.", "structure": {"cell": {"a": 4.443, "c": 18.683}, "sites": [["Ba", "3a", 0, 0, 0], ["Au", "3a", 0, 0, 0.183], ["Al", "3a", 0, 0, 0.5296], ["Al", "3a", 0, 0, 0.8013]], "relaxed_in": "r²SCAN", "starting_structure": "a calculated one from the Alexandria database"}, "values": {"sites": {"Ba": {"Vzz_1e21_V_per_m2": -9.65, "asymmetry": 0.0, "isotope": "137Ba", "quadrupole_coupling_size_MHz": 55.0, "highest_NQR_line_MHz": 27.5}, "Au": {"Vzz_1e21_V_per_m2": 26.5, "asymmetry": 0.0, "Vzz_axis": "along c", "isotope": "197Au", "quadrupole_coupling_size_MHz": 351, "highest_NQR_line_MHz": 175}, "Al1": {"Vzz_1e21_V_per_m2": 2.73, "asymmetry": 0.0, "isotope": "27Al", "quadrupole_coupling_size_MHz": 9.69, "highest_NQR_line_MHz": 2.91}, "Al2": {"Vzz_1e21_V_per_m2": 0.58, "asymmetry": 0.0, "isotope": "27Al", "quadrupole_coupling_size_MHz": 2.04, "highest_NQR_line_MHz": 0.613}}}, "ground_state": {"method": "r²SCAN", "program": "dft", "energy_above_hull_meV_per_atom": 67, "magnetic_order": "none"}, "notes_on_the_results": {"notes": ["By Löwdin's projections in the DFT code, Au's d orbitals hold 9.56 electrons, and dxy + dx²−y² − (dxz + dyz)/2 − dz² is −0.12, with z along the axis of Vzz. These counts move charge from anions to cations, so they compare only between sites with like neighbours, and to about 0.03 electron. A positive imbalance makes Vzz more positive, but uneven p orbitals, which aren't counted, often outweigh it.", "The gradient at Au is less sure than the known error says. Those of linear gold(I) were 11 to 38% too small, and those of square-planar gold(III) up to 1.9 mm/s off, most of all where the measured one is near zero.", "At Ba, Al1 and Al2, a coarser mesh of k-points may change the gradient by up to a quarter, or by 0.04 × 10²¹ V/m² where it is small.", "The remaining notes are on the crystal's structure and ground state.", "Another structure of this formula, one from Alexandria in space group Cmcm, lies 67 meV per atom below the crystal."]}, "run_times": {"this_property": ["r²SCAN single point with electric field gradients (4 atoms, 10,584 k-points): 5.0 min on 4 vCPUs (Intel Xeon).", "r²SCAN single point with electric field gradients on a coarser k-mesh as a check (4 atoms, 4,000 k-points): 26 s on 4 vCPUs (Intel Xeon).", "r²SCAN single point (4 atoms, 2,646 k-points): 62 s on 4 vCPUs (Intel Xeon).", "Together these used 26 vCPU-minutes."]}}